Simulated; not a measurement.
{"formula": "CaZnPb", "space_group": "P6_3/mmc", "property": "electric field gradients and quadrupole couplings", "method": {"name": "r²SCAN", "program": "dft", "known_error": "In our tests on 74 crystals, 83 quadrupole couplings of various elements lay typically 10% from the measured ones, and within 25% four times in five, though small ones can be far off."}, "notes": ["The gradients are for atoms at rest. Vzz is the tensor's principal value of largest size. A coupling is the size of eQVzz/h, for the isotope's tabulated quadrupole moment Q (Stone, IAEA, INDC(NDS)-0833, 2021).", "Spin–orbit coupling is left out, which can move the gradients at and beside Pb. In our tests it moved some heavy elements' by next to nothing, and Bi's in Bi₂Se₃ by over half.", "We haven't compared a gradient at Pb with measurement, so the known error doesn't cover it.", "The remaining notes are on the crystal's structure and ground state.", "A real form can lie above another if it is made at high pressure or temperature. DFT can also misrank two forms, as r²SCAN puts rutile above anatase, and hcp Co above bcc."], "caution": "Some of these results are doubtful; see the notes after them.", "structure": {"cell": {"a": 4.623, "c": 8.476}, "sites": [["Ca", "2a", 0, 0, 0], ["Zn", "2c", "1/3", "2/3", 0.25], ["Pb", "2d", "1/3", "2/3", 0.75]], "relaxed_in": "r²SCAN", "starting_structure": "a calculated one from the Materials Project"}, "values": {"sites": {"Ca": {"Vzz_1e21_V_per_m2": 0.21, "asymmetry": 0.0, "isotope": "43Ca", "quadrupole_coupling_size_MHz": 0.204, "highest_NQR_line_MHz": 0.044}, "Zn": {"Vzz_1e21_V_per_m2": 7.82, "asymmetry": 0.0, "Vzz_axis": "along c", "isotope": "67Zn", "quadrupole_coupling_size_MHz": 23.1, "highest_NQR_line_MHz": 6.92}, "Pb": {"Vzz_1e21_V_per_m2": -12.2, "asymmetry": 0.0}}}, "ground_state": {"method": "r²SCAN", "program": "dft", "energy_above_hull_meV_per_atom": 45, "magnetic_order": "none"}, "notes_on_the_results": {"notes": ["At Ca and Pb, a coarser mesh of k-points may change the gradient by up to a quarter, or by 0.04 × 10²¹ V/m² where it is small.", "The remaining notes are on the crystal's structure and ground state.", "The crystal lies 45 meV per atom above another structure of this formula, one from the Materials Project in space group P6_3mc.", "Spin–orbit coupling takes the ground state's density of states at the Fermi level from 0.08 to 0.11 per eV per atom."]}, "run_times": {"this_property": ["r²SCAN single point with electric field gradients, 2 runs (6 atoms): 17 s (1,568 k-points) and 25 s (3,000 k-points) on 4 vCPUs (AMD EPYC)."]}}